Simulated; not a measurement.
{"formula": "Y5Si3", "space_group": "P6_3/mcm", "property": "a structure, formation energy and energy above competing phases from up to four learned potentials", "method": {"name": "a look by learned potentials, starting from the crystal as relaxed in r²SCAN", "program": "UPET 0.3.1; MACE 0.3.16; ASE 3.30", "run_in": "the learned potential PET-MAD", "as_run": ["Learned potentials relaxed the crystal again, with its symmetry kept, so the structure and all values here come from their relaxations and not from DFT's. They give no moments and no gap. This is PET-MAD's structure."], "in_general": "Up to four learned potentials, and not DFT, relax the crystal, its elements and its likeliest competing phases: PET-MAD 1.6 and PET-OMATPES, which learned r²SCAN, and PET-OMat and MACE-MPA-0, which learned PBE. The first that suits it gives the values. None has dispersion or tells magnetic orders apart. For nine in ten dense, nonmagnetic crystals, volume was within 1% of r²SCAN's, and energy above competing phases within 25 meV per atom. ASE relaxes each structure, and our own scripts compare their energies. A gas is taken as a solid, with a fixed correction to r²SCAN's gas in the potentials that learned that functional."}, "notes": ["potential | learned from | space group | volume (Å³ per atom) | formation energy (eV per atom) | height above the lowest mixture (meV per atom)", "Fixed settings of the potentials' relaxations of a crystal and its competing phases, unless a run says otherwise: BFGS moves the atoms and the cell together, in steps of up to 0.15 Å, until the forces are under 0.003 eV/Å or ten energies in a row lie within 0.04 meV per atom. It stops after 300 steps, or fewer in a cell of over 20 atoms, and has then settled only if its energy moved by under 2 meV per atom in the last fifth of those steps."], "values": {"volume_in_a_learned_potential_at_its_own_relaxed_structure_in_Å³_per_atom": 24.83, "formation_energy_in_a_learned_potential_at_its_own_relaxed_structures_in_eV_per_atom": -0.8, "energy_above_competing_phases_in_a_learned_potential_at_its_own_relaxed_structures_in_meV_per_atom": -48}, "structure": {"cell": {"a": 8.455, "c": 6.399}, "sites": [["Y", "4d", "1/3", "2/3", 0], ["Y", "6g", 0.2436, 0, 0.25], ["Si", "6g", 0.6062, 0, 0.25]], "relaxed_in": "r²SCAN", "starting_structure": "a calculated one from the Materials Project"}, "notes_on_the_results": {"notes": ["Learned potentials relaxed the crystal again, with its symmetry kept, so the structure and all values here come from their relaxations and not from DFT's. They give no moments and no gap. This is PET-MAD's structure.", "Relaxed Y₅Si₃: space group P6_3/mcm, 16 atoms in the primitive cell, 24.83 Å³ per atom, 4.42 g/cm³", "{\"group\": \"P6_3/mcm\", \"cell\": {\"a\": 8.453, \"c\": 6.42}, \"sites\": [[\"Y\", \"4d\", \"1/3\", \"2/3\", 0], [\"Y\", \"6g\", 0.2437, 0, 0.25], [\"Si\", \"6g\", 0.6065, 0, 0.25]]}", "Neighbours: Y1 has 6 Si at 3.06 Å and 8 Y (2 at 3.21 and 6 at 3.64 Å). Y2 has 5 Si (2 at 2.91, 1 at 3.07 and 2 at 3.45 Å) and 6 Y (2 at 3.57 and 4 at 3.64 Å). Si has 9 Y (7 at 2.91 to 3.07 and 2 at 3.45 Å). The shortest Si–Si distance is 3.68 Å.", "PET-MAD | r²SCAN | P6_3/mcm | 24.83 | −0.800 | −48", "PET-OMATPES | r²SCAN | P6_3/mcm | 24.76 | −0.789 | −36", "PET-OMat | PBE | P6_3/mcm | 24.65 | −0.724 | −44", "MACE-MPA-0 | PBE | P6_3/mcm | 24.58 | −0.725 | −37", "Each potential's energies are on its own scale. It relaxed the elements too, and the listed phases that were likeliest to compete: 6 compounds of other formulas. In PET-MAD the energy above these competing phases is −48 meV per atom, which is the height above the mixture.", "In PET-MAD, the lowest mixture is 83% Y₃Si₂ (structure by analogy, space group P4/mbm) and 17% Y₃Si (from OQMD, space group Pnma), by atoms. In PET-OMATPES, PET-OMat and MACE-MPA-0, it is 94% Y₃Si₂ (structure by analogy, space group P4/mbm) and 6% elemental Y (space group P6_3/mmc), by atoms.", "Relaxing the crystal took 9 steps in PET-MAD, 9 steps in PET-OMATPES (from PET-MAD's result), 10 steps in PET-OMat and 6 steps in MACE-MPA-0."]}, "run_times": {"this_calculation": ["The learned potentials MACE-MPA-0, PET-MAD, PET-OMat and PET-OMATPES, relaxation in each, 11 runs: from 19 s (16 atoms) to 44 s (36 atoms) on 4 vCPUs, summing to 5.2 min."]}}